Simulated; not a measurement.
{"title": "Electromigration: the electrons' wind on W as it jumps into a vacancy of W", "method": "Plane-wave PAW DFT, at 570 eV with a Fermi–Dirac smearing of 0.1 eV and no spin–orbit coupling, in a cell of 64 sites at the cold lattice. r²SCAN relaxed this named jump's ends, from shaken starts, and its path, by a nudged elastic band of five images, and searched its start and top for lower electronic states. Other routes through the crystal weren't searched here. On a spline through that band, and with no further relaxation, 9 images (half of them by symmetry) gave self-consistent Hamiltonians on 5×5×5 k-points, which the program projected on s, p and d orbitals on 2×2×2. The highest energy is that of a parabola through the top three. The wind is from our own script, and not from that program. It sets each Hamiltonian into the infinite crystal, solves for the scattered waves at the Fermi level (broadened by 0.06 eV) to all orders, fills them as a current would with one relaxation time for all, and sums their work on the atom and its yielding neighbours. Between images it interpolates the Hamiltonians by a cubic, and takes more points of that wherever the force peaks. PBEsol, RPBE and LAK take the same path, scaled to each one's own volume of the crystal, and start from the same spin state. This is a jump in the bulk, whereas atoms in a thin line mostly move along its boundaries and faces. LAK's energies aren't given.", "our tests": "From cells of 64 sites to ones of 108 or 125, r²SCAN's K changed by 1 to 11% for the own atoms of Al, Cu and Mo, by 9 µΩ·cm (over half of a value near zero) for Rh's, and by 40% for Ni in NiAl. From about 100 sites to twice as many, it changed by 7% for that jump and by 4% for one of Al in CuAl2. Twice as many images changed it by 2% or less for Mn in Cu and Nb in Al3Nb, by 3 and 12 µΩ·cm (17% and nearly all, of values near zero) for Ir in IrAl and Rh in RhSi, and by 6 to 48% for Co in Cu, Rh, Ir, W and Co2Si, whose electronic state seems to switch on the way. A band of 11 images changed it by at most 5% in five crooked jumps, and twice the broadening raised Mo's by 11%. On unrelaxed jumps in PBEsol, a rough second route through the program's own linear response gave the force at the top within about 15% in Cu and Al and 35% in Mo. The single relaxation time is untested, and matters most where electrons and holes nearly cancel.", "lab check": "This method missed its lab check. Against 14 firmly measured effective charges times resistivities, nearly all in noble or simple metals, the main method had the wrong sign in 1 (sodium, whose cold cell distorted), and erred by a factor of 1.7 on average, with a wrong sign counted as tenfold. Against 14 less certain ones it had the wrong sign in 4, and the factor was 3.3. In transition metals its sign was wrong in 3 of 4. Most measurements include the direct force, and laboratories differ severalfold. We found none for Ru, Mo, Rh, Ir, W or a compound.", "host": {"formula": "W", "structure": "bcc", "space group": "Im-3m (229)", "a, b and c in r²SCAN, Å": [3.169, 3.169, 3.169]}, "jump": {"sites": "from the W site to another", "length, Å": 2.74, "in units of a, b and c": [0.5, 0.5, 0.5]}, "result": {"about": "K is the current's work over the whole jump, divided by the jump's length, the charge e and the current density. It's negative where the atom is pushed along the electrons' flow, towards the anode, and K over the metal's resistivity is the wind's part of this jump's effective charge Z*. The field's direct force isn't in it. An element's measured Z* combines all the jumps that carry it through the crystal, and a solute's also has the flow of vacancies around it.", "the wind's coefficient K, in µΩ·cm, for a current along the jump": {"r²SCAN": 23, "PBEsol": 62, "RPBE": 47, "LAK": 4}, "K with the Fermi level 0.05 eV lower and higher, in r²SCAN": [13, 38], "direction": "The direction is uncertain, as a value lies within 20 µΩ·cm of zero or changes sign with the Fermi level. K's real sign may be the opposite, since this method often had the wrong sign against the few, uncertain measurements in transition metals.", "the size of its mean force at 10 MA/cm², in r²SCAN, eV/µm": 0.023, "the highest energy over the start, with no current, eV": {"r²SCAN": 1.99, "PBEsol": 1.86, "RPBE": 1.8}, "rates": {"about": "The common logarithm of (kT/h) exp(−E/kT), per second, for this jump once the vacancy is there, with the highest energy as E. The prefactor is assumed, so it may be a power of ten or two off. In our tests, larger cells changed such barriers by up to 7%, or by up to about 2.5 powers of ten at 105 °C.", "105 °C": {"r²SCAN": -13.6, "PBEsol": -11.9, "RPBE": -11.1}, "400 °C": {"r²SCAN": -1.8, "PBEsol": -0.8, "RPBE": -0.3}}}, "along the path, in r²SCAN": {"the atom's progress along the jump at each image, Å": [0.03, 0.35, 0.69, 1.04, 1.38, 1.72, 2.06, 2.4, 2.72], "energy at each image, eV": [0.0, 0.54, 1.52, 1.98, 1.98, 1.98, 1.52, 0.54, 0.0], "K in each stretch between images, µΩ·cm": [199, -78, -64, 45, 45, -64, -77, 207], "its nearest atoms in r²SCAN, Å": {"at the start": ["3 W at 2.72", "3 W at 2.75", "1 W at 2.77", "3 W at 3.14", "3 W at 3.19"], "at the top": ["3 W at 2.67", "3 W at 2.70"]}, "the whole defect's resistivity, µΩ·cm per at.%": {"by our script, with Ziman's formula, along the jump": {"at the middle image": 19.6}}}, "series": ["The electrons' wind on the host atoms in conductors for wiring", "The electrons' wind on atoms that jump 2.74 Å into a vacancy of W"], "structures, in r²SCAN": {"crystal": {"primitive vectors, Å": [[-1.5845, 1.5845, 1.5845], [1.5845, -1.5845, 1.5845], [1.5845, 1.5845, -1.5845]], "atoms, Å": ["W 0 0 0"], "supercell, in primitive vectors": [[4, 0, 0], [0, 4, 0], [0, 0, 4]]}, "the jump's two sites, Å": [[0.0, 0.0, 0.0], [1.5845, 1.5845, 1.5845]], "the atom and its nearest at the start, from its first site": ["W 0.015 0.015 0.015", "W 1.584 1.585 -1.557", "W -1.558 1.585 1.584", "W 1.584 -1.558 1.586", "W -1.579 -1.578 1.585", "W -1.579 1.584 -1.579", "W 1.585 -1.579 -1.579", "W -1.584 -1.584 -1.584", "W 3.152 0.017 0.017", "W 0.015 0.015 3.154", "W 0.014 3.155 0.014", "W -0.001 -3.172 -0.001", "W -3.173 -0.002 -0.001", "W -0.002 -0.002 -3.173", "W 0.016 3.152 3.152", "W 3.154 3.154 0.015", "W 3.156 0.014 3.155"], "the atom and its nearest at the top, from its first site": ["W 0.666 0.666 0.665", "W 1.607 1.609 -1.644", "W -1.644 1.608 1.607", "W 1.608 -1.644 1.61", "W 3.191 -0.015 -0.014", "W -0.015 -0.016 3.19", "W -0.016 3.192 -0.017", "W 1.578 -1.553 -1.553", "W -1.555 1.578 -1.554", "W -1.554 -1.553 1.579", "W 3.123 3.122 0.022", "W 0.021 3.123 3.122", "W 3.124 0.022 3.124", "W -1.572 -1.573 -1.571", "W 0.001 0.001 -3.14", "W -3.14 0.001 0.002", "W 0.001 -3.14 0.002", "W 1.59 4.731 1.589", "W 4.732 1.589 1.589", "W 1.59 1.59 4.732", "W 3.171 3.172 3.171"]}, "run_times": ["r²SCAN relaxation of the perfect crystal (1 atoms): 5 s on 8 vCPUs (AMD EPYC).", "r²SCAN relaxations and nudged elastic band in the DFT code (63 atoms): 2,646 s on 16 vCPUs (AMD EPYC).", "r²SCAN single points along a jump, with their models in local orbitals, in the DFT code (63 atoms): 1,529 s on 16 vCPUs (Intel Xeon).", "PBEsol stresses of the perfect crystal, for its volume, in the DFT code (1 atoms): 7 s on 8 vCPUs (AMD EPYC).", "PBEsol single points along a jump, with their models in local orbitals, in the DFT code (63 atoms): 1,202 s on 16 vCPUs (AMD EPYC).", "RPBE stresses of the perfect crystal, for its volume, in the DFT code (1 atoms): 7 s on 8 vCPUs (AMD EPYC).", "RPBE single points along a jump, with their models in local orbitals, in the DFT code (63 atoms): 537 s on 16 vCPUs (AMD EPYC).", "LAK stresses of the perfect crystal, for its volume, in the DFT code (1 atoms): 7 s on 8 vCPUs (AMD EPYC).", "LAK single points along a jump, with their models in local orbitals, in the DFT code (63 atoms): 832 s on 16 vCPUs (AMD EPYC).", "r²SCAN residual resistivity in the DFT code (63 atoms): 81 s on 16 vCPUs (AMD EPYC)."]}